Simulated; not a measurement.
{"formula": "Ba2In2O5", "space_group": "Ima2", "property": "core-level binding energy in X-ray photoemission", "of": {"line": "O 1s"}, "method": {"name": "HSE06 without the valence electrons' spin–orbit coupling, with a core electron taken out of one atom in a supercell of 72 atoms, and the valence electrons relaxed (ΔSCF)", "program": "dft", "known_error": "In our tests without moments, this calculation in HSE06 missed 25 measured lines of B to Ti by 0.45 eV on average, mostly on the low side."}, "notes": ["The hole leaves the supercell charged. The DFT code adds 0.39 eV for its periodic images, with the electrons' permittivity of 4.0 to 4.4 that it gives in r²SCAN.", "Counted from the valence band's top, an energy tells as much of that top as of the atom's charge, and a spectrum that is counted from the Fermi level would lie higher.", "The sites of O are numbered as the structure lists them, and a value without a site is the mean over its atoms.", "The energies are the calculation's own, with no measured line to set their scale. In the supercell, the DFT code's search for a lower state of the electrons was off. Satellites, vibrations and surfaces are left out.", "The remaining notes are on the crystal's structure and ground state.", "The gap of an oxide of Zn, Cd, In or tetravalent Sn in r²SCAN is often half the real one."], "caution": "The crystal's structure or ground state is in some doubt; see the notes after the results.", "structure": {"cell": {"a": 16.709, "b": 6.135, "c": 5.983}, "sites": [["Ba", "8c", 0.1089, 0.0153, 0], ["In", "4a", 0, 0, 0.4952], ["In", "4b", 0.25, 0.5633, 0.0263], ["O", "4b", 0.25, 0.6332, 0.3687], ["O", "8c", 0.0081, 0.7459, 0.2488], ["O", "8c", 0.1371, 0.0537, 0.4742]], "relaxed_in": "r²SCAN", "starting_structure": "a calculated one from the Materials Project"}, "values": {"binding_energy_from_the_valence_band_top_eV": 526.84, "binding_energy_from_the_valence_band_top_by_site_eV": {"O1": 527.33, "O2": 526.55, "O3": 526.88}, "counted_from": "the valence band's top"}, "ground_state": {"method": "r²SCAN", "program": "dft", "energy_above_hull_meV_per_atom": 1, "magnetic_order": "none"}, "notes_on_the_results": {"notes": ["The same calculation in plain r²SCAN gives a mean of 528.09 eV. Part of that difference is the core's own, and alike in all of the element's crystals.", "The remaining notes are on the crystal's structure and ground state.", "Learned potentials relaxed some other structures of this formula and put them higher, and DFT didn't calculate them, so one may still be lower."]}, "run_times": {"this_property": ["HSE06 single point (18 atoms, 32 k-points): 34 s on 16 vCPUs (AMD EPYC).", "r²SCAN DFPT permittivity and Born charges with their ground state (18 atoms, 64 k-points, 64-point k-mesh for the density and further k-points of its own for the field's response): 94 s on 16 vCPUs (AMD EPYC).", "pydefect, image-charge correction: 1 s on 4 vCPUs (AMD EPYC).", "HSE06 ΔSCF core-level binding energy from a ground state and a spin-polarised core-hole run, 3 runs (72 atoms, 8 k-points): 20 to 60 min each on 32 vCPUs, summing to 1.8 h.", "r²SCAN single point (18 atoms, 32 k-points): 7 s on 4 vCPUs (AMD EPYC).", "r²SCAN ΔSCF core-level binding energy from a ground state and a spin-polarised core-hole run, 3 runs (72 atoms, 8 k-points): 1.9 to 2.3 min each on 16 vCPUs (AMD EPYC), summing to 6.5 min.", "Together these used 61 vCPU-hours."]}}